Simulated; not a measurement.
{"formula": "LaAu2Ge2", "space_group": "I4/mmm", "property": "relaxed structure and ground state", "method": {"name": "RPBE", "program": "dft", "in_general": "The crystal is relaxed with density functional theory in a plane-wave PAW code, using RPBE, a GGA functional, with spin. DFT starts from a learned potential's guess (PET-MAD or PET-OMat) where that lies near the starting structure, and from the starting structure too where the guess goes far. A few collinear magnetic orders are tried wherever a moment survives, and the relaxation keeps the starting symmetry unless such an order lowers it. All this is at 0 K, for perfectly ordered crystals, without zero-point energy, spin–orbit coupling, a Hubbard U or long-range dispersion forces."}, "values": {"volume_Å3_per_atom": 22.02, "density_g_per_cm3": 10.23, "formation_energy_eV_per_atom": -0.591, "band_gap_eV": 0.0, "magnetic_order": "none"}, "structure": {"cell": {"a": 4.538, "c": 10.689}, "sites": [["La", "2a", 0, 0, 0], ["Au", "4d", 0, 0.5, 0.25], ["Ge", "4e", 0, 0, 0.3823]], "relaxed_in": "RPBE", "starting_structure": "a calculated one from the Alexandria database", "before_relaxation": {"space_group": "I4/mmm", "cell": {"a": 4.516, "c": 10.514}, "sites": [["La", "2a", 0, 0, 0], ["Au", "4d", 0, 0.5, 0.25], ["Ge", "4e", 0, 0, 0.3815]]}}, "notes_on_the_results": {"notes": ["Relaxed LaAu₂Ge₂: space group I4/mmm, 5 atoms in the primitive cell, 22.02 Å³ per atom, 10.23 g/cm³", "Neighbours: La has 8 Ge at 3.45 Å and 8 Au at 3.51 Å [2 more Ge at 4.09 Å]. Au has 4 Ge at 2.67 Å, 4 Au at 3.21 Å and 4 La at 3.51 Å. Ge has 1 Ge at 2.52 Å, 4 Au at 2.67 Å and 4 La at 3.45 Å [1 more La at 4.09 Å].", "Formation energy: −0.591 eV per atom, from double hcp La (space group P6_3/mmc), fcc Au (space group Fm-3m) and Ge (space group Fd-3m).", "Magnetism: no moments. No lower state came from starting with parallel or opposed spins.", "Band gap (RPBE): none, so it is a metal. The density of states at the Fermi level, averaged over about 0.1 eV, is 0.32 per eV per atom."]}, "run_times": {"this_calculation": ["The learned potential PET-MAD, first guess at the structure, which DFT may not use (5 atoms): 12 s on 4 vCPUs (Intel Xeon).", "RPBE single point, 9 runs: from 4 s (5 atoms, 75 k-points, spin-polarised) to 27 s (10 atoms, 144 k-points, spin-polarised, light settings) on 4 vCPUs (AMD EPYC), summing to 88 s.", "RPBE relaxation (5 atoms, 400 k-points, 6 steps): 9 s on 4 vCPUs (AMD EPYC).", "RPBE single point with band energies (5 atoms, 400 k-points, bands at 184 k-points): 12 s on 4 vCPUs (AMD EPYC).", "Together these used 8.1 vCPU-minutes."]}}